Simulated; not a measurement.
{"formula": "NiAl6Si2", "space_group": "P-62m", "property": "optical response and colour of a metal", "method": {"name": "r²SCAN", "program": "dft", "known_error": "In our tests on 21 metals, its reflectance near 633 nm missed the measured one by 4 percentage points in the median, but by 19 to 28 in copper, TiN and AuAl₂, and in an earlier test by 38 in VN."}, "notes": ["The spectrum is that of independent particles, without local fields or spin–orbit coupling. The free electrons' damping isn't calculated, but taken as 0.1 eV. The transitions between bands are smeared by 0.1 eV, and their lifetimes, which would smooth peaks and dips, are left out.", "A reflectance is a flat surface's at normal incidence, and the colour is that of its mirror reflection in daylight. They and ε are means over polarisations. The film is free-standing and has that mean ε, and the sunlight is AM1.5G. The sphere is far smaller than the wavelength, and a value for a range is a mean over photon energy.", "The lowest plasmon is taken as the first energy at which ε₁ rises through zero with an ε₂ under 2, or under 5 if that zero is sharp. The strongest peak of energy loss can lie far higher. Over 8 eV ε₁ often grazes zero, so the plasmon can be many eV wide, and another zero could have counted. Its energy hasn't been tested against measurement."], "structure": {"cell": {"a": 6.521, "c": 3.715}, "sites": [["Ni", "1a", 0, 0, 0], ["Al", "3f", 0.3807, 0, 0], ["Al", "3g", 0.7544, 0, 0.5], ["Si", "2d", "1/3", "2/3", 0.5]], "relaxed_in": "r²SCAN", "starting_structure": "a calculated one from the Alexandria database"}, "values": {"unscreened_plasma_energy_of_free_electrons_eV": 5.77, "least_unscreened_plasma_energy_over_polarisations_eV": 4.86, "polarisation_of_plasmon_and_onset": "along c", "lowest_plasmon_eV": 17.27, "interband_onset_eV": null, "reflectance_percent": {"450 nm": 70, "550 nm": 67, "633 nm": 66, "650 nm": 66}, "permittivity_at_633_nm": {"ε1": 0.76, "ε2": 45}, "interband_ε2": {"0.5 eV": 56, "0.75 eV": 60, "1 eV": 48, "1.25 eV": 42, "1.5 eV": 49, "2 eV": 46, "3 eV": 28, "5 eV": 5.5}, "colour_CIELAB": {"L*": 86, "a*": 0, "b*": -3, "C*": 3}, "sunlight_absorbed_by_an_opaque_piece_percent": 31, "daylight_through_a_10_nm_film_percent": 8, "width_of_hyperbolic_range_eV": 0.0, "absorption_of_a_small_sphere_in_water_um2_per_um3": {"400 to 700 nm": 6.8, "700 to 1350 nm": 2.8}, "mean_interband_ε2_from_800_to_2500_nm": 50}, "ground_state": {"method": "r²SCAN", "program": "dft", "energy_above_hull_meV_per_atom": 77, "magnetic_order": "none"}, "notes_on_the_results": {"notes": ["The free electrons' plasma energy is 5.77 eV (4.9 across c and 7.2 along c). The plasmon is given for light polarised along c, where the crystal conducts best. That polarisation's ε₁ first rises through zero at 2.21 eV, but with an ε₂ of 25 that is too damped to count as a plasmon. The lowest zero that is sharp, or has little loss, is the plasmon at 17.27 eV.", "For light polarised along c, the ε₂ of the transitions between bands is already over 1 at 0.3 eV, the lowest energy that is looked at, so no onset is given. A clear window, in which it stays under 1 just above the plasmon, is looked for only where the plasmon lies under 5 eV.", "At 633 nm, by axis, ε is 3.8 + 56i across c and −5.4 + 25i along c. Depending on the polarisation, it reflects 68% across c and 61% along c, a contrast of 7 points.", "The absorption of a small sphere of it in water has no strong, clear peak between 0.5 and 5 eV, but rises to 38 μm² per μm³ by 5 eV. The sphere's plasmon needs ε₁ near −3.5 and a small ε₂.", "From 0.90 eV to 2.01 eV, ε₁ is negative for one polarisation and positive for another, and that is the widest of several such stretches. But to count as hyperbolic it has to be larger in size than ε₂ in both, and no such range is 0.05 eV wide. Within that stretch it comes nearest at 1.33 eV, where ε is 14 + 48i across c and −11 + 36i along c."]}, "run_times": {"this_property": ["r²SCAN single point with independent-particle optics (9 atoms, 588 k-points, 71 bands, k·p interpolation between the k-points): 63 s on 4 vCPUs (AMD EPYC)."]}}